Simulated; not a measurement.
{"formula": "MnFeIrGa", "space_group": "F-43m", "property": "orbital make-up of the electronic states", "method": {"name": "r²SCAN, with Löwdin's projections of the states", "program": "our DFT code", "known_error": "In our tests on 61 crystals, our DFT code and VASP agreed within 0.05 eV on a centre and 1 point on a share nine times in ten, but another choice of orbitals often changes a share by 10 to 60% of itself, and typically moves a centre by 0.1 eV, or by 0.3 for an early metal's d and 0.7 for a metal's p."}, "notes": ["Our DFT code projects the states on free atoms' orbitals, made orthogonal by Löwdin's method, and our own script averages over energy, so counts and shares are approximate.", "A shell's centre is the mean energy of the middle 80% of its filled states, over all its element's atoms, and its marks are the means around their 10% and 90% points. Its count includes its share of the bonds, so a formally empty shell has one too.", "Energies are from the Fermi level, and states are counted down to −12 eV, or −17 for Ga 4s and Ga 4p. A shell may have gaps between its marks, so its centre is a mean and needn't be a level. Weight in a distant band can pull a mark far out, and the centre too.", "Densities of states are of both spins, and are converged to about 5%, except beside narrow peaks and in dips. Those at the Fermi level are averaged over about 0.1 eV, so beside a steep edge they take in its tail.", "The rest of the states lies in shells that aren't named, such as most elements' outer s, or in no orbital, as between the atoms. Most metals' empty p shells aren't projected on, so their neighbours' counts and shares take in part of that weight.", "These states are calculated without spin–orbit coupling, which would split Ir 5d.", "The remaining notes are on the crystal's structure and ground state.", "r²SCAN puts the magnetic metals Cr, Fe and Co too low in energy beside many of their compounds, so one that has been made can seem unstable, most of all where that element is among its competing phases.", "r²SCAN can give a metal moments that are too large, or that the real one lacks, and can choose the wrong order."], "caution": "The crystal's structure or ground state is in some doubt; see the notes after the results.", "values": {"filled_shells": {"Mn 3d": {"electrons_per_atom": 5.6, "centre_eV": -2.77, "lower_mark_eV": -4.9, "upper_mark_eV": -1.0}, "Fe 3d": {"electrons_per_atom": 6.8, "centre_eV": -2.16, "lower_mark_eV": -4.4, "upper_mark_eV": -0.5}, "Ir 5d": {"electrons_per_atom": 8.1, "centre_eV": -3.38, "lower_mark_eV": -5.4, "upper_mark_eV": -1.3}, "Ga 4s": {"electrons_per_atom": 1.2, "centre_eV": -7.82, "lower_mark_eV": -9.7, "upper_mark_eV": -2.8}, "Ga 4p": {"electrons_per_atom": 2.6, "centre_eV": -4.21, "lower_mark_eV": -6.8, "upper_mark_eV": -1.2}}, "states_at_the_fermi_level_per_eV_per_atom": 0.46, "mean_states_per_eV_per_atom_in_ranges_from_the_fermi_level": {"−1.5 to 0 eV": 0.77, "−0.3 to 0 eV": 0.48, "0 to 0.3 eV": 0.4, "0 to 1.5 eV": 0.56}, "shares_at_the_fermi_level_percent": {"Fe 3d": 39, "Ir 5d": 21, "Mn 3d": 18, "Ga 4p": 13, "Ga 4s": 2, "the rest": 8}, "states_at_the_fermi_level_per_eV_per_atom_of_its_element": {"Mn 3d": 0.32, "Fe 3d": 0.71, "Ir 5d": 0.39, "Ga 4s": 0.032, "Ga 4p": 0.23}}, "structure": {"cell": {"a": 5.966}, "sites": [["Mn", "4a", 0, 0, 0], ["Fe", "4c", 0.25, 0.25, 0.25], ["Ir", "4d", 0.75, 0.75, 0.75], ["Ga", "4b", 0.5, 0.5, 0.5]], "relaxed_in": "r²SCAN", "starting_structure": "a calculated one from the Open Quantum Materials Database"}, "ground_state": {"method": "r²SCAN", "program": "our DFT code", "energy_above_hull_meV_per_atom": 69, "magnetic_order": "antiferromagnetic"}, "notes_on_the_results": {"notes": ["Within 1.5 eV of the Fermi level the density of states, per eV and atom and averaged over about 0.1 eV, is highest (1.48) at −0.55 eV. It stays above half of that from −0.78 to −0.38 eV. Within 1.5 eV of the Fermi level it is lowest (0.37) at +0.15 eV.", "The remaining notes are on the crystal's structure and ground state.", "In its magnetic order, a distortion strains the crystal by up to 1.3% and shifts atoms by up to 0.04 Å, which is averaged out in the structure that is given."]}, "run_times": {"this_property": ["Our DFT code, r²SCAN single point with density of states (8 atoms, 10×10×10 k-mesh, 18×18×18 k-mesh for the density of states, spin-polarised): 70 s on 16 vCPUs (Intel Xeon)."]}}